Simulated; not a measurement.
{"formula": "Y2TiPt4Si3", "space_group": "P-4m2", "property": "relaxed structure and formation energy", "method": {"name": "r²SCAN", "program": "dft", "known_error": "On alloys and other crystals with few anions or none in our tests, it missed measured formation enthalpies by 0.05 eV per atom and volumes by 1.5% on average. Its competing phases and elements may have used any of our builds. Put on one zero, their energies agreed within 0.13 meV per atom in nine of ten, but about one magnetic run in fifty ended in another state."}, "notes": ["A learned potential took the relaxation's first steps, and DFT finished it. No distortion of lower symmetry was looked for, except any that an order of spins or orbitals brings, so the crystal may be unstable against one.", "The values with spin–orbit coupling rest on a further run, with no atom moved and the spins started along c. All the others leave it out.", "The hull is built from a list of measured and predicted phases of these elements, in the same method. Most of those were relaxed by a learned potential and then loosely by DFT, which in a few left the potential's cell as it was.", "In our tests the cohesive energies of 22 transition metals missed by 0.4 eV per atom on average, and a compound carries its elements' errors in proportion.", "The states at the Fermi level are averaged over about 0.1 eV.", "A label such as Pt1 counts that element's sites, in the structure's order.", "The formation energy is relative to hcp Y (ferromagnetic in r²SCAN, unlike the real metal; the moments lower that metal by about 40 meV per Y atom), ω-Ti (lower in r²SCAN than its usual form), fcc Pt and diamond Si.", "Our list of phases has no other structure of this formula, so none was compared."], "caution": "Some of these results are doubtful; see the notes after them.", "values": {"formation_energy_eV_per_atom": -1.17, "energy_above_hull_meV_per_atom": 59, "cohesive_energy_eV_per_atom": 6.13, "band_gap_eV": 0.0, "states_at_fermi_level_per_eV_per_atom": 0.75, "unenhanced_sommerfeld_coefficient_mJ_per_K2_per_mol_of_atoms": 1.76, "density_g_per_cm3": 10.29, "volume_Å3_per_atom": 17.59, "magnetic_order": "antiferromagnetic", "kind_of_order_is_decided_in_this_method": false, "net_moment_μB_per_formula_unit": 0.0, "formation_energy_with_spin_orbit_eV_per_atom": -1.164, "band_gap_with_spin_orbit_eV": 0.0, "states_at_fermi_level_with_spin_orbit_per_eV_per_atom": 0.76, "dimensions_of_bonding": 3, "is_polar": false, "nearest_neighbours_Å": {"Pt–Si": 2.36, "Ti–Pt": 2.52, "Y–Si": 3.1}, "neighbours": {"Y": "6 Si (4 at 3.10 and 2 at 3.41 Å), 8 Pt (4 at 3.16 and 4 at 3.24 Å) and 2 Ti at 3.41 Å [1 more Si at 3.93 Å]", "Ti": "4 Pt at 2.52 Å, 4 Si at 2.90 Å and 4 Y at 3.41 Å [distorted cuboctahedron]", "Pt1 and Pt2": "4 Si at 2.49 Å, 4 Pt at 2.90 Å and 4 Y at 3.24 Å", "Pt3": "3 Si (1 at 2.36 and 2 at 2.52 Å), 2 Ti at 2.52 Å and 4 Y at 3.16 Å", "Si1": "4 Pt at 2.52 Å, 4 Ti at 2.90 Å and 4 Y at 3.41 Å [distorted cuboctahedron]", "Si2": "5 Pt (1 at 2.36 and 4 at 2.49 Å) and 4 Y at 3.10 Å"}, "lowest_mixture_of_other_formulas": [{"formula": "Y2Pt3Si2", "space_group": "Pbam", "share_of_atoms": 0.7, "formation_energy_eV_per_atom": -1.297, "structure_is_by_analogy": true}, {"formula": "TiPtSi", "space_group": "Pnma", "share_of_atoms": 0.3, "formation_energy_eV_per_atom": -1.069, "structure_is_from": "the Materials Project"}], "energy_above_that_mixture_meV_per_atom": 59}, "structure": {"cell": {"a": 4.097, "c": 10.48}, "sites": [["Y", "2g", 0, 0.5, 0.2602], ["Ti", "1a", 0, 0, 0], ["Pt", "1c", 0.5, 0.5, 0.5], ["Pt", "1d", 0, 0, 0.5], ["Pt", "2g", 0, 0.5, 0.8596], ["Si", "1b", 0.5, 0.5, 0], ["Si", "2g", 0, 0.5, 0.6348]], "relaxed_in": "r²SCAN", "before_relaxation": {"source": "a calculated one from the Alexandria database", "space_group": "P-4m2", "cell": {"a": 4.131, "c": 10.463}, "sites": [["Y", "2g", 0, 0.5, 0.2594], ["Ti", "1a", 0, 0, 0], ["Pt", "1c", 0.5, 0.5, 0.5], ["Pt", "1d", 0, 0, 0.5], ["Pt", "2g", 0, 0.5, 0.8597], ["Si", "1b", 0.5, 0.5, 0], ["Si", "2g", 0, 0.5, 0.6342]]}}, "notes_on_the_results": {"notes": ["The magnetic order is undecided, since the lowest states are too close to rank with confidence. DFT often gives a metal weak moments that the real one lacks, so this one's may not be real.", "Spin–orbit coupling takes its largest spin moment from 0.29 to 0.16 μB."]}, "run_times": {"relaxation_and_ground_state": ["The learned potential PET-MAD, first guess at the structure, which DFT may not use (10 atoms): 14 s on 4 vCPUs (Intel Xeon).", "r²SCAN single point, 8 runs: from 14 s (10 atoms, 64 k-points, spin-polarised) to 76 s (10 atoms, 486 k-points, spin-polarised) on 4 vCPUs (AMD EPYC), summing to 4.7 min.", "r²SCAN single point, 5 runs (spin-polarised): from 19 s (10 atoms, 576 k-points) to 66 s (20 atoms, 128 k-points, light settings) on 16 vCPUs (AMD EPYC), summing to 3.0 min.", "r²SCAN relaxation, 2 runs (10 atoms, 256 k-points, spin-polarised, 5 steps): 21 to 23 s each on 16 vCPUs (AMD EPYC).", "r²SCAN single point (20 atoms, 108 k-points, spin-polarised, light settings): 30 s on 16 vCPUs (AMD EPYC).", "r²SCAN single point with band energies (20 atoms, 288 k-points, bands at 77 k-points, spin-polarised): 62 s on 16 vCPUs (AMD EPYC).", "r²SCAN single point with density of states (20 atoms, 50 k-points, 400-point k-mesh for the density of states, spin-polarised): 27 s on 16 vCPUs (AMD EPYC).", "r²SCAN+SOC single point with density of states (20 atoms, 50 k-points, 400-point k-mesh for the density of states): 64 s on 16 vCPUs (AMD EPYC).", "Together these used 2.1 vCPU-hours."]}}